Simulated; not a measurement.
{"formula": "NaC2O3N2H3", "space_group": "P2_1/m", "property": "lattice thermal conductivity", "of": {"temperature_K": 600}, "method": {"name": "the phonons' Boltzmann equation with three-phonon, four-phonon and isotope scattering, and wave-like tunnelling between branches, on forces from r²SCAN", "program": "The DFT code, phono3py 4.13 and FourPhonon 1.3, with our own scripts for the force constants", "known_error": "In our tests near 300 K, some in PBEsol, crystals that were too anharmonic for this method or had imaginary modes came out at 0.3 to 4 times the measured value."}, "notes": ["An element's sites are numbered in the order in which the structure lists them.", "Wavevectors q are in the reciprocal axes of the conventional cell.", "The remaining notes are on the crystal's structure and ground state.", "The gap in r²SCAN is typically 20 to 30% too narrow, by our tests."], "caution": "Some of these results are doubtful; see the notes after them.", "values": {"conductivity_W_per_m_K": null}, "structure": {"cell": {"a": 4.983, "b": 6.316, "c": 7.29, "beta": 107.07}, "sites": [["Na", "2a", 0, 0, 0], ["C", "2e", 0.2262, 0.25, 0.44], ["C", "2e", 0.4515, 0.25, 0.6116], ["O", "2e", 0.1673, 0.25, 0.809], ["O", "2e", 0.5348, 0.25, 0.2719], ["O", "2e", 0.6276, 0.25, 0.935], ["N", "2e", 0.2541, 0.25, 0.2685], ["N", "2e", 0.4093, 0.25, 0.7826], ["H", "2e", 0.011, 0.25, 0.4447], ["H", "2e", 0.5339, 0.25, 0.1355], ["H", "2e", 0.6684, 0.25, 0.6138]], "relaxed_in": "r²SCAN", "starting_structure": "a measured one from the Crystallography Open Database"}, "ground_state": {"method": "r²SCAN", "program": "dft", "energy_above_hull_meV_per_atom": 579, "magnetic_order": "none"}, "notes_on_the_results": {"notes": ["The conductivity isn't settled, since the calculation gives its phonons a mean width of 39.3% of their frequencies, counting none as over 100%, which is too wide for the method, whose limit is 8%. That width may be the method's error, since the crystal has stiff bonds, with phonons up to 3259 cm⁻¹, and where such bonds swing, as in a molecular ion, this method can overstate four-phonon scattering. Without four-phonon scattering, whose calculated rates are unsure once they are so high, the mean width would be 5.2%. The fitted force constants give no imaginary phonon.", "The solution itself came to 1.63 W/(m K), as a mean over directions. That and the figures below may be far off, and count as no values. In our tests, crystals that were too anharmonic mostly came out at 0.4 to 0.9 times their measured conductivities, but CuI at 4 times. The force constants were fitted to the forces in 70 randomly displaced supercells, with Born charges found by perturbation theory with r²SCAN.", "By direction, the solution came to 2.52 W/(m K) along a, 0.31 along b and 2.35 along c, and its principal values are 0.31, 1.79 and 2.79. The lowest lies along b.", "The heat capacity is 2.93 MJ/(m³ K). In displacements as large as classical thermal motion's, the cubic forces are 19% of the harmonic ones. The strongest bonds set that figure, which says little of a loosely held atom. Over all the modes, most of which carry little heat, the phonons' widths are on average 39.3% of their frequencies, and would be 5.2% without four-phonon scattering. Four-phonon collisions make 50% of the scattering of those that carry the heat.", "Half of the heat is carried by phonons below 65 cm⁻¹, and nine tenths below 351, in a spectrum that reaches 3259 and whose widest gap runs from 1650 to 3139. Half is carried by free paths of over 2.3 nm, in modes that hold 0.68% of the heat capacity. Half is carried by phonons that are faster than 2.9 km/s, and half by those that live longer than 0.65 ps. These medians follow whichever modes still carry the heat, so more scattering can raise them. Those figures are of the mean over directions. In the worst one, half of the heat is carried by modes that hold 0.18% of the heat capacity, and the carriers' velocities have a median component that way of 2.4 km/s, and their lifetimes a median of 1.0 ps. In the best, those are 0.61%, 2.4 km/s and 0.54 ps.", "By frequency, in steps of 100 cm⁻¹ from zero, the shares of the heat are 72, 9, 8, 2, 0, 1, 2 and 3%, with 4% above 800. By branch, counted from the lowest at each wavevector, the first 6 carry 18, 28, 12, 12, 3 and 0%, and the other 60 together 27%.", "These are the 8 modes with the largest shares of the heat on this mesh of 315 wavevectors, each with its number of equivalent wavevectors, its frequency, speed and lifetime, and their joint share: branch 3 at q = (1/9, 1/7, 0), ×4, 47 cm⁻¹, 4.8 km/s, 1.9 ps, 4.3%; branch 2 at q = (0, 0, 1/5), ×2, 36 cm⁻¹, 4.0 km/s, 3.4 ps, 3.9%; branch 3 at q = (1/9, 0, 0), ×2, 43 cm⁻¹, 5.3 km/s, 2.2 ps, 3.6%; branch 4 at q = (1/9, 0, −1/5), ×2, 88 cm⁻¹, 7.0 km/s, 0.95 ps, 3.1%; branch 2 at q = (0, 1/7, 1/5), ×4, 38 cm⁻¹, 3.6 km/s, 2.0 ps, 2.9%; branch 2 at q = (1/9, 0, 0), ×2, 22 cm⁻¹, 2.9 km/s, 5.2 ps, 2.5%; branch 4 at q = (0, 0, 1/5), ×2, 86 cm⁻¹, 7.9 km/s, 0.54 ps, 2.4%; branch 1 at q = (0, 1/7, 1/5), ×4, 35 cm⁻¹, 3.2 km/s, 2.1 ps, 2.4%. The modes nearest Γ also stand for the longer waves that the mesh misses, so their shares, and those of the lowest frequencies, depend on the mesh. The four-phonon rates are sampled at random, so the lifetime and share of a mode that is scattered mostly that way can be far off.", "It would be 51% higher without four-phonon scattering, the same with one isotope of each element, and the same by relaxation times. Tunnelling between modes gives 79% of it, or 1.3 W/(m K), which is left out of the shares of the heat above. Our own correction for the longest sound waves, which phono3py's mesh samples poorly, gives 4% of the conductivity. In grains of 100 nm, whose walls scatter every phonon, it is 1.61 W/(m K), or 99% as much. That includes 1.3 W/(m K) of tunnelling, which was calculated again with the walls' scattering added to the modes' widths. Of the heat in those grains, tunnelling aside, half is carried below 68 cm⁻¹ and nine tenths below 576, and the lowest three branches carry 57%. With tunnelling, the conductivity within such a grain is 2.50 W/(m K) along a, 0.30 along b and 2.33 along c. Tunnelling isn't calculated again for the mean values without four-phonon scattering and with one isotope of each element, but is held at 1.3 W/(m K).", "By the fitted force constants, the lowest optical mode at Γ is 80 cm⁻¹, moving the atoms mostly along c, with 47% of its kinetic energy on O (18% on O2 and 15% on O3), 27% on N (14% on N1 and 13% on N2) and 23% on C (12% on C1 and 11% on C2); and the lowest mode of the waves that double the cell, at q = (0, 0, 1/2), is 31 cm⁻¹, moving the atoms mostly along b, with 50% of its kinetic energy on O (28% on O3 and 16% on O1), 26% on Na and 20% on N (12% on N2). Under 40 cm⁻¹ the fit can be off by tens of cm⁻¹, and can hide a weak instability. A mode can be low because its atoms are heavy, so these shares needn't show which atom is held most loosely.", "At 600 K its phonons are strongly damped. Heat then also shifts their frequencies, which is left out, and can change the value by a third or more. The widths and the four-phonon share may be too high, and the conductivity too low, since the crystal has stiff bonds, with phonons up to 3259 cm⁻¹, and where such bonds swing, as in a molecular ion, this method can overstate four-phonon scattering. Hydrogen's zero-point motion is large, and its effect on the force constants is left out. In our test, r²SCAN gave LiH 1.5 times its measured conductivity, and NaH 3 times a pressed pellet's.", "In its harmonic spectrum, by frozen waves, a mode at Γ or on the zone's boundary is too soft, beside the calculation's noise, to be sure of its frequency or that it's real."]}, "run_times": {"this_property": ["Drawing of randomly displaced supercells: 2 s on 4 vCPUs (AMD EPYC).", "r²SCAN single point, 66 runs: from 4 s (66 atoms, 2×2×2 k-mesh) to 12 s (110 atoms, 2×2×2 k-mesh) on 16 vCPUs, summing to 9.0 min.", "r²SCAN single point, 8 runs (66 atoms): from 13 s (4 k-points) to 18 s (6 k-points) on 4 vCPUs (AMD EPYC), summing to 2.0 min.", "r²SCAN DFPT permittivity and Born charges with their ground state (22 atoms, 72 k-points, further k-points of its own for the field's response): 13 s on 16 vCPUs (AMD EPYC).", "phono3py and FourPhonon, phonon Boltzmann transport with three-phonon scattering and randomly sampled four-phonon processes, after a fit of force constants to given forces (22 atoms, 315 three-phonon q-points): 6.3 min on 16 vCPUs (Intel Xeon).", "Together these used 4.3 vCPU-hours."]}}